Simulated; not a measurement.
{"formula": "CaRu2Ge2", "space_group": "I4/mmm", "property": "dilute substitutional solute", "of": {"solute": "B", "on_the_site_of": "Ge"}, "method": {"name": "r²SCAN supercell, relaxed in a fixed cell and corrected for its strain", "program": "dft", "known_error": "In pure non-magnetic metals, plain r²SCAN missed 22 measured heats of solution by 0.13 eV on average and up to 0.5, 32 changes of volume by 0.6 Å³ and up to 3.8, with transition metals' the worst, and 18 bindings with a vacancy by 0.07 eV and up to 0.2, and all three heats at saturation were 0.3 to 0.7 eV too high; no compound was checked."}, "notes": ["One atom of B took the place of one of Ge in a supercell of 50 atoms that repeats every 9.5 Å, and the atoms were relaxed in the fixed cell."], "caution": "The crystal's structure or ground state is in some doubt; see the notes after the results.", "values": {"replaces": "Ge", "heat_of_solution_from_its_element_eV": -0.32, "chemical_potential_of_the_replaced_atom_for_that_heat_from_its_element_eV": -1.0, "heat_of_solution_at_saturation_eV": 0.44, "change_of_volume_Å3_per_solute_atom": -4.5}, "structure": {"cell": {"a": 4.259, "c": 9.948}, "sites": [["Ca", "2a", 0, 0, 0], ["Ru", "4d", 0, 0.5, 0.25], ["Ge", "4e", 0, 0, 0.3662]], "relaxed_in": "r²SCAN", "starting_structure": "a calculated one from the Materials Project"}, "ground_state": {"method": "r²SCAN", "program": "dft", "energy_above_hull_meV_per_atom": 0, "magnetic_order": "none"}, "notes_on_the_results": {"notes": ["Its heat of solution on Ge is −0.32 eV, counted from α-rhombohedral B (space group R-3m), so dissolving it gives off heat. That is for the growth of the host that favours the solute most, with a chemical potential, counted from the element at 0 K, of −1.00 eV for Ge, in equilibrium with elemental Ru and solid CaRuGe from OQMD. At saturation the heat on Ge is 0.44 eV, with chemical potentials, counted from the elements at 0 K, of −0.77 eV for B and −1.00 eV for Ge, in equilibrium with elemental Ru, solid Ca₂Ru₇B₈ (structure by analogy) and solid CaRuGe from OQMD. That heat depends on how stable solid Ca₂Ru₇B₈ and solid CaRuGe really are, for which only a predicted structure was used. The higher the heat at saturation, the less dissolves there. The other elements' sites weren't calculated, and may be cheaper.", "Relaxing moves the nearest atoms: 4 Ru by 0.09 Å inwards; 1 Ge by 0.04 Å outwards. The B ends 0.64 Å off the site, and as nearest neighbours has 4 Ru at 2.10 Å. By the cell's stress and the host's bulk modulus, each atom of B would shrink the crystal by 4.5 Å³, or 25% of a mean atom's volume. This state has no moments, and no run started with one on the solute.", "No site between the atoms was calculated, and B usually prefers one in a metal. The cell was relaxed again after the B had been pushed 0.3 Å off its place, so that no symmetry could hold it. That gained no more than 0.02 eV. A lower form may still have been missed. Zero-point motion and the entropy of vibrations are left out.", "The remaining notes are on the crystal's structure and ground state.", "Learned potentials relaxed some other structures of this formula and put them higher, and DFT didn't calculate them, so one may still be lower."]}, "run_times": {"this_property": ["Choice of a supercell: 2 s on 16 vCPUs (AMD EPYC).", "r²SCAN single point, 3 runs (5 atoms, 1,800 k-points): 45 to 52 s each on 4 vCPUs (AMD EPYC), summing to 2.5 min.", "r²SCAN single point, 2 runs (50 atoms): 75 s (18 k-points, spin-polarised) and 4.3 min (180 k-points) on 16 vCPUs (AMD EPYC).", "r²SCAN relaxation in a fixed cell, 3 runs (50 atoms, 18 k-points): from 46 s (4 steps) to 67 s (7 steps) on 16 vCPUs (AMD EPYC), summing to 2.8 min.", "Together these used 2.4 vCPU-hours.", "Its runs, timed or not, include those on the perfect crystal, but not any shared ones behind its elements' energies and its competing phases."]}}